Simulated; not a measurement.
{"formula": "HfTa3C4", "space_group": "Pm-3m", "property": "Bader charges", "method": {"name": "r²SCAN, with Bader's analysis of the density", "program": "our DFT code", "known_error": "In our tests on over 100 crystals, our DFT code's and VASP's mean charges of an element differed by 0.01 e in the median, and by about 0.3 e at most, in perchlorates, where our DFT code's match a calculation with all the electrons."}, "notes": ["A Bader charge is not an oxidation state: in a salt it's usually smaller, and in an alloy it also counts how the atoms share the space.", "Our own script averages the atoms' charges, and gives any maximum of the density on a bond between two like atoms of a non-metal or metalloid to those atoms.", "Electrons between the atoms, as in an electride, count as an atom's unless the density has a maximum there.", "The values leave out spin–orbit coupling."], "structure": {"cell": {"a": 4.5}, "sites": [["Hf", "1a", 0, 0, 0], ["Ta", "3c", 0, 0.5, 0.5], ["C", "1b", 0.5, 0.5, 0.5], ["C", "3d", 0.5, 0, 0]], "relaxed_in": "r²SCAN", "starting_structure": "a calculated one from the Alexandria database"}, "values": {"mean_charges_e": {"Hf": 2.03, "Ta": 2.01, "C": -2.02}, "mean_basin_volumes_Å3": {"Hf": 10.3, "Ta": 10.9, "C": 12.0}}, "ground_state": {"method": "r²SCAN", "program": "our DFT code", "energy_above_hull_meV_per_atom": 11, "magnetic_order": "none"}, "run_times": {"this_property": ["Our DFT code, r²SCAN single point with Bader charges (8 atoms, 11×11×11 k-mesh): 14 s on 4 vCPUs (AMD EPYC)."]}}